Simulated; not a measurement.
{"formula": "BaGaIO6", "space_group": "P312", "property": "refractive index and optical absorption", "method": {"name": "r²SCAN by independent particles, moved to HSE06's gap, without excitons, local fields, phonons or spin–orbit coupling", "program": "dft", "known_error": "In our tests on 54 crystals with direct gaps over 1.2 eV, it missed the refractive index measured below the gap by 3% on average, while Abbe numbers were about a quarter too high, and absorption near the edge was often only half the measured."}, "notes": ["If p, d or f levels of I form a band edge, spin–orbit coupling mixes them, which can brighten a weak or forbidden transition, though not one that parity forbids.", "The remaining notes are on the crystal's structure and ground state.", "The gap in r²SCAN is typically 20 to 30% too narrow, by our tests."], "structure": {"cell": {"a": 5.163, "c": 5.813}, "sites": [["Ba", "1a", 0, 0, 0], ["Ga", "1d", "1/3", "2/3", 0.5], ["I", "1f", "2/3", "1/3", 0.5], ["O", "6l", 0.3911, 0.0144, 0.6866]], "relaxed_in": "r²SCAN", "starting_structure": "a calculated one from the Alexandria database"}, "values": {"refractive_index_at_long_wavelengths": 1.79, "electronic_permittivity": 3.2, "refractive_index_at_589_nm": 1.81, "refractive_index_at_589_nm_by_polarisation": {"across c": 1.82, "along c": 1.8}, "birefringence_at_long_wavelengths": 0.013, "birefringence_at_589_nm": 0.015, "abbe_number": 45, "onset_of_direct_absorption_at_1_per_μm_eV": 5.14, "onset_above_band_gap_eV": 0.69, "onset_of_direct_absorption_at_10_per_μm_eV": 5.5, "direct_absorption_at_589_nm_per_μm": 0, "efficiency_of_an_ideal_solar_cell_0.5_μm_thick_by_direct_absorption_percent": 0.0}, "ground_state": {"method": "r²SCAN", "program": "dft", "energy_above_hull_meV_per_atom": 0, "magnetic_order": "none"}, "notes_on_the_results": {"notes": ["Every transition is moved up by 1.16 eV, which makes the least direct gap 4.53 eV, as in HSE06. The band gap in HSE06 is 4.45 eV, and without phonons nothing is absorbed between the two.", "The transition across r²SCAN's least direct gap, at Γ, is weak: its Kane energy 2|p|²/m is 0.01 eV, as a mean over polarisations (0.02 across c and 0.00 along c). That is summed over the 2 transitions within about 0.03 eV of the lowest. The first transition at that point whose mean Kane energy is 1 eV or more lies 0.71 eV higher.", "Direct absorption that is under 1 per μm, but can still matter in a thick piece, begins at the least direct gap of 4.53 eV.", "The polarisations' onsets lie close together: their spread, from where one reaches 1 per μm to where all do, is 0.06 eV.", "Up to 12 eV, the mean ε₂, smoothed by 0.1 eV, has peaks of 2.2 at 6.3 eV and 5.8 at 10.8 eV.", "The onsets share the error of HSE06's gap. In our tests on crystals other than halides to which it gave 4 to 6 eV, HSE06 missed 14 measured band gaps by 0.4 eV on average, nearly always too narrow, and 28 edges of absorption by as much, either way."]}, "run_times": {"this_property": ["HSE06 single point with band energies (9 atoms, 4×4×4 k-mesh, bands at 2 k-points): 10 s on 16 vCPUs (AMD EPYC).", "r²SCAN single point with independent-particle optics (9 atoms, 150 k-points, 75-point k-mesh for the optics, 72 bands, k·p interpolation between the k-points): 34 s on 4 vCPUs (Intel Xeon).", "r²SCAN single point with independent-particle optics (9 atoms, 150 k-points, 1 k-point for the optics, 21 empty bands): 18 s on 4 vCPUs (Intel Xeon).", "Together these used 6.1 vCPU-minutes."]}}